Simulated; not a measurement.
{"formula": "Ti2Pd9Ag", "space_group": "P4/mmm", "property": "relaxed structure and formation energy", "method": {"name": "r²SCAN", "program": "dft", "known_error": "On alloys and other crystals with few anions or none in our tests, it missed measured formation enthalpies by 0.05 eV per atom and volumes by 1.5% on average. Its competing phases and elements may have used any of our builds. Put on one zero, their energies agreed within 0.13 meV per atom in nine of ten, but about one magnetic run in fifty ended in another state."}, "notes": ["A learned potential took the relaxation's first steps, and DFT finished it. No distortion of lower symmetry was looked for, except any that an order of spins or orbitals brings, so the crystal may be unstable against one.", "The hull is built from a list of measured and predicted phases of these elements, in the same method. Most of those were relaxed by a learned potential and then loosely by DFT, which in a few left the potential's cell as it was.", "In our tests the cohesive energies of 22 transition metals missed by 0.4 eV per atom on average, and a compound carries its elements' errors in proportion.", "The states at the Fermi level are averaged over about 0.1 eV.", "A label such as Pd1 counts that element's sites, in the structure's order.", "The formation energy is relative to ω-Ti (lower in r²SCAN than its usual form), fcc Pd (ferromagnetic in r²SCAN, unlike the real metal; the moments lower that metal by about 10 meV per Pd atom) and fcc Ag.", "Our list of phases has no other structure of this formula, so none was compared."], "structure": {"cell": {"a": 3.918, "c": 11.743}, "sites": [["Ti", "2g", 0, 0, 0.3294], ["Pd", "1c", 0.5, 0.5, 0], ["Pd", "2e", 0, 0.5, 0.5], ["Pd", "2h", 0.5, 0.5, 0.3382], ["Pd", "4i", 0, 0.5, 0.1763], ["Ag", "1a", 0, 0, 0]], "relaxed_in": "r²SCAN", "before_relaxation": {"source": "a calculated one from the Alexandria database", "space_group": "P4/mmm", "cell": {"a": 3.954, "c": 11.843}, "sites": [["Ti", "2g", 0, 0, 0.3295], ["Pd", "1c", 0.5, 0.5, 0], ["Pd", "2e", 0, 0.5, 0.5], ["Pd", "2h", 0.5, 0.5, 0.3382], ["Pd", "4i", 0, 0.5, 0.1762], ["Ag", "1a", 0, 0, 0]]}}, "values": {"formation_energy_eV_per_atom": -0.479, "energy_above_hull_meV_per_atom": 3, "cohesive_energy_eV_per_atom": 4.57, "band_gap_eV": 0.0, "states_at_fermi_level_per_eV_per_atom": 0.53, "unenhanced_sommerfeld_coefficient_mJ_per_K2_per_mol_of_atoms": 1.24, "density_g_per_cm3": 10.7, "volume_Å3_per_atom": 15.02, "magnetic_order": "none", "dimensions_of_bonding": 3, "is_polar": false, "nearest_neighbours_Å": {"Ti–Pd": 2.66, "Pd–Pd": 2.73, "Pd–Ag": 2.77}, "neighbours": {"Ti": "12 Pd (4 at 2.66, 4 at 2.77 and 4 at 2.80 Å) [cuboctahedron]", "Pd1": "4 Ag at 2.77 Å and 8 Pd at 2.85 Å [cuboctahedron]", "Pd2": "8 Pd (4 at 2.73 and 4 at 2.77 Å) and 4 Ti at 2.80 Å [cuboctahedron]", "Pd3": "8 Pd at 2.73 Å and 4 Ti at 2.77 Å [cuboctahedron]", "Pd4": "2 Ti at 2.66 Å, 8 Pd (2 at 2.73, 4 at 2.77 and 2 at 2.85 Å) and 2 Ag at 2.85 Å [cuboctahedron]", "Ag": "12 Pd (4 at 2.77 and 8 at 2.85 Å) [cuboctahedron]"}, "shortest_distances_of_other_pairs_Å": {"Ti–Ag": 3.87, "Ti–Ti": 3.92, "Ag–Ag": 3.92}, "lowest_mixture_of_other_formulas": [{"formula": "TiPd5", "space_group": "Cmmm", "share_of_atoms": 0.667, "formation_energy_eV_per_atom": -0.491, "structure_is_by_analogy": true}, {"formula": "TiPd3", "space_group": "P6_3/mmc", "share_of_atoms": 0.222, "formation_energy_eV_per_atom": -0.658, "structure_is_from": "the Materials Project"}, {"formula": "PdAg3", "space_group": "P4/mmm", "share_of_atoms": 0.111, "formation_energy_eV_per_atom": -0.075, "structure_is_by_analogy": true}], "energy_above_that_mixture_meV_per_atom": 3}, "notes_on_the_results": {"notes": ["The relaxed crystal is itself among the listed phases, one from Alexandria.", "No lower state came from starting with parallel spins."]}, "run_times": {"relaxation_and_ground_state": ["The learned potential PET-MAD, first guess at the structure, which DFT may not use (12 atoms): 11 s on 4 vCPUs (AMD EPYC).", "r²SCAN single point, 5 runs (12 atoms): from 11 s (243 k-points, light settings) to 18 s (243 k-points, spin-polarised, light settings) on 4 vCPUs (AMD EPYC), summing to 74 s.", "r²SCAN relaxation, 2 runs (12 atoms): 10 s (196 k-points, 5 steps) and 15 s (486 k-points, 4 steps) on 16 vCPUs (AMD EPYC).", "r²SCAN single point with band energies (12 atoms, 256 k-points, bands at 126 k-points): 14 s on 16 vCPUs (AMD EPYC).", "Together these used 16 vCPU-minutes."]}}